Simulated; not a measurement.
{"formula": "CaTe", "space_group": "Fm-3m", "property": "the elastic constants, and the bulk, shear and Young's moduli", "method": {"name": "small strains, starting from the crystal as relaxed in vdW-DF2", "program": "VASP 6.6.1", "run_in": "vdW-DF2", "as_run": ["VASP strained the relaxed crystal, in vdW-DF2."], "in_general": "The cell is strained slightly along each independent direction, its atoms are relaxed, and the elastic constants are read from the stresses, in the ground state's own method and magnetic order. The moduli are Hill's means for a dense polycrystal at 0 K. They say how a perfect crystal gives at first, and nothing of when it yields or breaks. Our DFT code, VASP or ABINIT gives the forces and stresses, and our own scripts fit the constants to them. Outside our DFT code they also relax the atoms, and they correct VASP's stress for its cutoff."}, "notes": ["VASP strained the relaxed crystal, in vdW-DF2."], "structure": {"cell": {"a": 6.511}, "sites": [["Ca", "4a", 0, 0, 0], ["Te", "4b", 0.5, 0.5, 0.5]], "relaxed_in": "vdW-DF2", "starting_structure": "a measured one from the Crystallography Open Database"}, "values": {"bulk_modulus_in_GPa": 35, "shear_modulus_in_GPa": 23, "Young's_modulus_in_GPa": 58}, "notes_on_the_results": {"notes": ["Elastic constants in GPa (atoms relaxed under strains of about 1%): C₁₁ = 76.3, C₁₂ = 14.7, C₄₄ = 19.6.", "A polycrystal, by Hill's mean: bulk modulus 35.2 GPa, shear modulus 23.5 GPa, Young's modulus 57.6 GPa, Poisson's ratio 0.23."]}, "run_times": {"this_calculation": ["The learned potential PET-OMat, finite-difference Hessian to precondition DFT's relaxation, 2 runs (2 atoms): 1 s each on 4 vCPUs (AMD EPYC).", "VASP, vdW-DF2 relaxation in a fixed cell for the elastic constants, 2 runs (2 atoms, 7×7×7 k-mesh, 1 step): 30 to 37 s each on 16 vCPUs (AMD EPYC).", "Together these used 18 vCPU-minutes."]}}